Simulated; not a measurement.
{"property": "how strain changes a point defect's energies", "host": "rock-salt TiC", "formula": "TiC", "defect": "Ni on a site of Ti", "symbol": "Ni_Ti", "method": "Plane-wave PAW DFT, in a supercell of 128 sites with 6×6×6 k-points, Methfessel–Paxton smearing of 0.2 eV and the defect's own symmetry, at 0 K and without vibrations, dispersion or spin–orbit coupling. It started on that site and was rattled and relaxed, and no other site was searched. PBEsol relaxed the atoms to 0.005 eV/Å without strain, and to 0.01 at each strain of the series. r²SCAN and RPBE each moved the atoms again, without strain. Each method has its own lattice and elastic constants, and its cutoff's middle is 390 eV in PBEsol, 570 eV in r²SCAN and 390 eV in RPBE. Each relaxed cell was searched for lower electronic states of that symmetry. A strained one starts from the unstrained structure and magnetic order, so another form may come lower under strain. Dipoles come from the stress less the perfect supercell's, averaged over the defect's own symmetry.", "known_error": "On about 4×4×4 k-points the main method (PBEsol, or RPBE in Fe, Co and Ni) missed 63 measured volumes of solutes and vacancies in elemental metals by just over 25% of their mean size on average, with every clear sign right, which narrowly fails a mark that was set beforehand. It was worst in iron and for both vacancies that were checked, whose contractions came out about twice the measured ones. No compound was checked. The series' departures from straight lines depend on the k-mesh, and are unsure.", "definitions": "Strain and stress are positive in tension. The conventional cell's a lies along x and its b in the plane of x and y, and tensors are listed as xx, yy, zz, yz, xz and xy. The elastic dipole is minus the formation energy's slope in the strain, with the atoms' chemical potentials fixed. The relaxation volume is that energy's slope in the pressure, where 1 Å³ is 6.24 meV/GPa. It's the crystal's change of volume at a fixed number of sites. An atom's listed neighbours are only its nearest, and may leave out bonds that are over about a tenth longer. Under biaxial strain the crystal is a film on the named plane with a free face, and under uniaxial stress a bar along the named direction with free sides, both by linear elasticity.", "notes": [], "host_crystal": {"space_group": "Fm-3m", "a_b_c_Å": {"PBEsol": [4.293, 4.293, 4.293], "r²SCAN": [4.328, 4.328, 4.328], "RPBE": [4.359, 4.359, 4.359]}, "volume_per_atom_Å3": {"PBEsol": 9.89, "r²SCAN": 10.13, "RPBE": 10.36}, "bulk_modulus_GPa": {"PBEsol": 268, "r²SCAN": 263, "RPBE": 238}, "elastic_constants_in_PBEsol_GPa": {"C11": 556, "C12": 124, "C44": 173}}, "structure_in_PBEsol": {"point_group_within_0.04_Å": "m-3m", "in_words": "One Ni has 6 C at 2.12 Å, and lies on a site of Ti, which in the perfect crystal has 6 neighbours at a mean 2.15 Å.", "nearest_atoms_Å": ["Ni 0.00 0.00 0.00", "C 2.12 0.00 0.00", "C 0.00 0.00 -2.12", "C 0.00 0.00 2.12", "C 0.00 -2.12 0.00", "C 0.00 2.12 0.00", "C -2.12 0.00 0.00"]}, "Bader_charges_and_volumes_in_PBEsol": "Ni +0.68 e and 9.0 Å³; the perfect host's C -1.66 e and 11.8 Å³; the perfect host's Ti +1.66 e and 8.0 Å³", "elastic_dipole_eV": {"PBEsol": [-4.8, -4.8, -4.8, 0.0, 0.0, 0.0], "r²SCAN": [-4.8, -4.8, -4.8, 0.0, 0.0, 0.0], "RPBE": [-4.0, -4.0, -4.0, 0.0, 0.0, 0.0]}, "relaxation_volume_Å3": {"PBEsol": -2.9, "r²SCAN": -2.9, "RPBE": -2.7}, "slopes_of_the_formation_energy": {"meV_per_%_of_biaxial_strain": {"(0 0 1)": {"PBEsol": 74, "r²SCAN": 73, "RPBE": 60}}, "meV_per_%_of_strain_under_uniaxial_stress": {"[1 0 0]": {"PBEsol": 30, "r²SCAN": 29, "RPBE": 24}}}, "agreement_of_the_methods": "Each of the defect's volumes and slopes has 3 methods. Of the 3 that aren't close to zero, they agree on every sign, and their range is a median 19% of the largest size.", "series_in_PBEsol": {"hydrostatic_pressure": {"volume_change_%": [-1.5, 0.0, 1.5], "pressure_GPa": [4.15, 0.0, -3.89], "defect": {"change_in_formation_energy_meV": [-74, 0, 70], "mean_distance_from_Ni_to_its_6_nearest_C_Å": [2.104, 2.116, 2.127]}}, "biaxial_strain_on_(0 0 1)": {"strain_%": [-2.0, -1.0, 0.0, 1.0, 2.0], "stress_GPa": [-14.02, -6.61, 0.0, 5.9, 11.16], "volume_change_per_unit_strain": 1.55, "defect": {"change_in_formation_energy_meV": [-167, -79, 0, 70, 130], "mean_distance_from_Ni_to_its_6_nearest_C_Å": [2.091, 2.103, 2.116, 2.128, 2.141]}}, "uniaxial_stress_along_[1 0 0]": {"strain_%": [-1.0, 0.0, 1.0], "stress_GPa": [-5.38, 0.0, 4.84], "volume_change_per_unit_strain": 0.64, "defect": {"change_in_formation_energy_meV": [-32, 0, 28], "mean_distance_from_Ni_to_its_6_nearest_C_Å": [2.111, 2.116, 2.121]}}}, "run_times": ["PBEsol relaxation, in the DFT code (128 atoms): 48 s on 32 vCPUs (AMD EPYC 9755).", "PBEsol relaxation and search for lower states of the perfect supercell, in the DFT code (128 atoms): 54 s on 32 vCPUs (AMD EPYC).", "PBEsol relaxation and search for lower states, in the DFT code (128 atoms): 328 s on 32 vCPUs (AMD EPYC 9755).", "PBEsol relaxations and searches for lower states under strain of the perfect supercell, in the DFT code, 3 runs (128 atoms): 163 to 793 s each on 32 vCPUs (AMD EPYC).", "PBEsol relaxations and searches for lower states under strain, in the DFT code, 3 runs (128 atoms): 639 to 1,896 s each on 32 vCPUs (AMD EPYC).", "r²SCAN relaxation and search for lower states of the perfect supercell, in the DFT code (128 atoms): 175 s on 32 vCPUs (Intel Xeon).", "r²SCAN relaxation and search for lower states, in the DFT code (128 atoms): 821 s on 32 vCPUs (Intel Xeon).", "RPBE relaxation and search for lower states of the perfect supercell, in the DFT code (128 atoms): 79 s on 32 vCPUs (AMD EPYC).", "RPBE relaxation and search for lower states, in the DFT code (128 atoms): 285 s on 32 vCPUs (AMD EPYC)."]}